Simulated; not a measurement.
{"formula": "NaLiSO4", "space_group": "P31c", "property": "large polarons", "method": {"name": "r²SCAN, by Fröhlich's model and Feynman's solution of it, from the band masses, the Born charges and the vibrations at Γ", "program": "dft", "known_error": "In our tests on six simple semiconductors and halides, the electrons' coupling lay within 20% of the value that follows from measurements in five (listed by Devreese, arXiv:cond-mat/0004497) and was half of it in CuCl (whose measured phonon we took from memory), and holes, edges of d or f bands and compounds of Pb, Bi or Po weren't tested."}, "notes": ["Masses are in electron masses, at the polar phonons' energy from each band edge, and α is the Fröhlich coupling. The model leaves out short-range forces, which can trap a carrier whatever its α.", "The remaining notes are on the crystal's structure and ground state.", "The gap in r²SCAN is typically 20 to 30% too narrow, by our tests."], "structure": {"cell": {"a": 7.597, "c": 9.835}, "sites": [["Na", "6c", 0.0263, 0.4813, 0], ["Li", "6c", 0.037, 0.791, 0.2287], ["S", "2a", 0, 0, 0.4885], ["S", "2b", "1/3", "2/3", 0.2947], ["S", "2b", "1/3", "2/3", 0.7261], ["O", "2a", 0, 0, 0.3351], ["O", "2b", "1/3", "2/3", 0.1448], ["O", "2b", "1/3", "2/3", 0.8762], ["O", "6c", 0.0983, 0.2119, 0.0383], ["O", "6c", 0.1593, 0.6831, 0.6748], ["O", "6c", 0.2293, 0.7742, 0.347]], "relaxed_in": "r²SCAN", "starting_structure": "a measured one from the Crystallography Open Database"}, "values": {"electron_frohlich_coupling": 3.87, "electron_polaron_binding_meV": 205, "electron_polaron_mass_m_e": 1.4, "hole_frohlich_coupling": null, "hole_polaron_binding_meV": null, "hole_polaron_mass_m_e": null, "mean_longitudinal_polar_phonon_meV": 50}, "ground_state": {"method": "r²SCAN", "program": "dft", "energy_above_hull_meV_per_atom": 0, "magnetic_order": "none"}, "notes_on_the_results": {"notes": ["ε∞ is 2.25 and ε₀ is 6.30, and 1/ε∞ − 1/ε₀, as a mean over directions, is 0.286. The longitudinal polar modes that screen most lie between 16 and 151 meV. One mean stands for them only roughly.", "Electrons, at Γ: the conductivity mass is 0.57, and α uses ⟨√m⟩² = 0.57. Summed over the polar modes, α is 3.87, and with a mean phonon of 50 meV the length √(ħ/2mω) is 11.6 Å. The polaron is bound by 205 meV, and its mass is 1.4.", "Holes, at Γ: the conductivity mass is 11, and α uses ⟨√m⟩² = 18. Summed over the polar modes, α is 21.91, and with a mean phonon of 50 meV the length √(ħ/2mω) is 2.0 Å. The polaron is bound by 2690 meV, and its mass is 36000. The polaron's binding and mass are unsure, since so strongly coupled a carrier may well trap itself and hop, which a large polaron's model doesn't describe. None of these numbers for the holes counts as a value, since their band is so far from a parabola that the fitted conductivity mass may be far too light."]}, "run_times": {"this_property": ["r²SCAN DFPT Γ-point phonons, permittivity and Born charges with their ground state (42 atoms, 3×3×3 k-mesh, further k-points of its own for the field's response): 3.3 min on 16 vCPUs (Intel Xeon).", "r²SCAN single point with band energies (42 atoms, 3×3×3 k-mesh, bands at 56 k-points): 33 s on 16 vCPUs (Intel Xeon).", "Together these used 61 vCPU-minutes."]}}